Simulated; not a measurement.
{"formula": "PbPdNpO6", "space_group": "P-31c", "property": "relaxed structure and formation energy", "method": {"name": "r²SCAN", "program": "dft", "known_error": "On compounds of Pa to Cm in our tests, with or without rVV10, it missed over 50 measured formation enthalpies by 0.07 to 0.08 eV per atom and 147 volumes by 2.2% on average."}, "notes": ["A learned potential took the relaxation's first steps, and DFT finished it. No distortion of lower symmetry was looked for, except any that an order of spins or orbitals brings, so the crystal may be unstable against one.", "The values with spin–orbit coupling rest on a further run, with no atom moved and the spins started along c. All the others leave it out. With Pa to Cm we haven't tested the coupling's effect on the formation energy against measurement, and it can differ much between functionals and between programs.", "The hull is built from a list of measured and predicted phases of these elements, in the same method. Most of those were relaxed by a learned potential and then loosely by DFT, which in a few left the potential's cell as it was.", "In our tests the cohesive energies of 22 transition metals missed by 0.4 eV per atom on average, and a compound carries its elements' errors in proportion.", "In our tests the cohesive energies of Th to Cm missed by up to 1 eV per atom.", "Without spin–orbit coupling, which lowers free atoms of Tl, Pb, Bi and Po, the cohesive energy is too high.", "Our list of phases has no other structure of this formula, so none was compared.", "A partly filled 5f shell has several states in r²SCAN, and a calculation can end in one that is up to 0.1 eV per atom above the lowest, with another gap and another ranking of the magnetic orders.", "The moments on neptunium are the spins alone, without the orbital moment, which opposes the spin and is usually as large or larger. The real moments on neptunium, and their order, may be quite different, or they may vanish.", "Neptunium has no stable isotope, so this crystal is radioactive.", "r²SCAN can choose the wrong magnetic order, or give one to a crystal that really has none."], "caution": "Some of these results are doubtful; see the notes after them.", "structure": {"cell": {"a": 5.339, "c": 10.902}, "sites": [["Pb", "2b", 0, 0, 0], ["Pd", "2c", "1/3", "2/3", 0.25], ["Np", "2d", "2/3", "1/3", 0.25], ["O", "12i", 0.0082, 0.3663, 0.1472]], "relaxed_in": "r²SCAN", "before_relaxation": {"source": "a calculated one from the Alexandria database", "space_group": "P-31c", "cell": {"a": 5.394, "c": 11.019}, "sites": [["Pb", "2b", 0, 0, 0], ["Pd", "2c", "1/3", "2/3", 0.25], ["Np", "2d", "2/3", "1/3", 0.25], ["O", "12i", 0.0047, 0.3656, 0.1465]]}}, "values": {"formation_energy_eV_per_atom": -1.778, "energy_above_hull_meV_per_atom": 45, "cohesive_energy_eV_per_atom": 4.92, "band_gap_eV": 1.36, "gap_is_direct": false, "least_direct_gap_eV": 1.39, "density_g_per_cm3": 7.98, "volume_Å3_per_atom": 14.95, "magnetic_order": "antiferromagnetic", "kind_of_order_is_decided_in_this_method": false, "net_moment_μB_per_formula_unit": 0.0, "formation_energy_with_spin_orbit_eV_per_atom": -1.773, "band_gap_with_spin_orbit_eV": 1.27, "dimensions_of_bonding": 3, "is_polar": false, "nearest_neighbours_Å": {"Pd–O": 2.01, "Np–O": 2.07, "Pb–O": 2.51}, "neighbours": {"Pb": "6 O at 2.51 Å [PbO₆ octahedron, angles 84 to 96°]", "Pd": "6 O at 2.01 Å [PdO₆ octahedron, angles 83 to 93°]", "Np": "6 O at 2.07 Å [NpO₆ octahedron, angles 81 to 93°]", "O": "1 Pd at 2.01 Å, 1 Np at 2.07 Å and 1 Pb at 2.51 Å"}, "shortest_distances_of_other_pairs_Å": {"Pd–Np": 3.08}, "lowest_mixture_of_other_formulas": [{"formula": "PbNpO4", "space_group": "Pbcm", "share_of_atoms": 0.667, "formation_energy_eV_per_atom": -2.509, "structure_is_by_analogy": true}, {"formula": "PdO2", "space_group": "Pnnm", "share_of_atoms": 0.333, "formation_energy_eV_per_atom": -0.449, "structure_is_by_analogy": true}], "energy_above_that_mixture_meV_per_atom": 45}, "notes_on_the_results": {"notes": ["The lowest orders that were compared lie within 1 meV per magnetic atom of each other, so in this method the crystal would order only below about 10 K, if at all, unless other pairs of spins couple more strongly.", "Through its 6 O, Pb shares corners with 6 Pd and 6 Np. Through its 6 O, Pd shares edges with 3 Np, and corners with 6 Pb. Through its 6 O, Np shares edges with 3 Pd, and corners with 6 Pb.", "The formation energy is relative to fcc Pb, fcc Pd (ferromagnetic in r²SCAN, unlike the real metal; the moments lower that metal by about 10 meV per Pd atom), α-Np and O₂ molecules.", "The magnetic order is undecided, since the lowest states are too close to rank with confidence.", "The gap depends on the order: in r²SCAN and on the same k-points, another state, with a net moment of 1.0 μB per formula unit, has a gap that is 0.08 eV narrower.", "The band gap is indirect, from a point near k = (0.66, −0.31, 0.46) to Γ. The least direct gap lies at Γ. r²SCAN puts the filled 5f levels of neptunium too high and the empty ones too low, so the real gap may be much wider than r²SCAN's, as it was by 1.5 to 2 eV in our tests of three dioxides. Here k is in the reciprocal axes of the conventional cell."]}, "run_times": {"relaxation_and_ground_state": ["The learned potential PET-OMat, first guess at the structure, which DFT may not use (18 atoms): 8 s on 4 vCPUs (AMD EPYC).", "r²SCAN single point, 4 runs (18 atoms): from 10 s (32 k-points, light settings) to 39 s (48 k-points, spin-polarised) on 4 vCPUs (Intel Xeon), summing to 1.7 min.", "r²SCAN single point, 12 runs (spin-polarised): from 12 s to 62 s (both of those: 36 atoms, 16 k-points, light settings) on 16 vCPUs, summing to 6.8 min.", "r²SCAN relaxation (18 atoms, 48 k-points, spin-polarised, 5 steps): 53 s on 16 vCPUs (Intel Xeon).", "r²SCAN single point with band energies, 3 runs (18 atoms, 196 k-points, spin-polarised): from 48 s (bands at 15 k-points) to 69 s (bands at 36 k-points) on 16 vCPUs (Intel Xeon), summing to 2.8 min.", "r²SCAN single point with band energies (18 atoms, 32 k-points, bands at 9 k-points, spin-polarised): 66 s on 4 vCPUs (Intel Xeon).", "r²SCAN+SOC single point with band energies (18 atoms, 32 k-points, bands at 9 k-points): 87 s on 16 vCPUs (Intel Xeon).", "Together these used 3.4 vCPU-hours."]}}